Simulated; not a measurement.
{"formula": "K3Ca2SnCl9", "space_group": "P-3m1", "property": "electric field gradients and quadrupole couplings", "method": {"name": "r²SCAN+rVV10", "program": "dft", "known_error": "In our tests on 74 crystals, 83 quadrupole couplings of various elements lay typically 10% from the measured ones, and within 25% four times in five, though small ones can be far off."}, "notes": ["The gradients are for atoms at rest. Vzz is the tensor's principal value of largest size. A coupling is the size of eQVzz/h, for the isotope's tabulated quadrupole moment Q (Stone, IAEA, INDC(NDS)-0833, 2021). A site's number counts its element's sites in the structure's order.", "Spin–orbit coupling is left out, which can move the gradients at and beside Sn. In our tests it moved some heavy elements' by next to nothing, and Bi's in Bi₂Se₃ by over half.", "The remaining notes are on the crystal's structure and ground state.", "The gap of a halide in r²SCAN+rVV10 is typically 25 to 35% too narrow, by our tests."], "caution": "The crystal's structure or ground state is in some doubt; see the notes after the results.", "values": {"sites": {"K1": {"Vzz_1e21_V_per_m2": -0.44, "asymmetry": 0.0, "isotope": "39K", "quadrupole_coupling_size_MHz": 0.64, "highest_NQR_line_MHz": 0.32}, "K2": {"Vzz_1e21_V_per_m2": 0.109, "asymmetry": 0.0, "isotope": "39K", "quadrupole_coupling_size_MHz": 0.158, "highest_NQR_line_MHz": 0.079}, "Ca": {"Vzz_1e21_V_per_m2": 0.3, "asymmetry": 0.0, "isotope": "43Ca", "quadrupole_coupling_size_MHz": 0.299, "highest_NQR_line_MHz": 0.064}, "Sn": {"Vzz_1e21_V_per_m2": -2.64, "asymmetry": 0.0}, "Cl1": {"Vzz_1e21_V_per_m2": 2.34, "asymmetry": 0.45, "Vzz_axis": "towards a neighbouring Ca", "isotope": "35Cl", "quadrupole_coupling_size_MHz": 4.63, "highest_NQR_line_MHz": 2.39}, "Cl2": {"Vzz_1e21_V_per_m2": 5.38, "asymmetry": 0.24, "Vzz_axis": "towards a neighbouring Sn", "isotope": "35Cl", "quadrupole_coupling_size_MHz": 10.6, "highest_NQR_line_MHz": 5.37}}}, "structure": {"cell": {"a": 7.527, "c": 9.617}, "sites": [["K", "1a", 0, 0, 0], ["K", "2d", "1/3", "2/3", 0.271], ["Ca", "2d", "1/3", "2/3", 0.8341], ["Sn", "1b", 0, 0, 0.5], ["Cl", "3e", 0.5, 0, 0], ["Cl", "6i", 0.1624, 0.8376, 0.6868]], "relaxed_in": "r²SCAN+rVV10", "starting_structure": "a calculated one from the Alexandria database"}, "ground_state": {"method": "r²SCAN+rVV10", "program": "dft", "energy_above_hull_meV_per_atom": 92, "magnetic_order": "none"}, "notes_on_the_results": {"notes": ["By Löwdin's projections, Cl1's p orbital along the axis of Vzz holds 1.83 electrons, and the two across it 1.91 each on average; Cl2's p orbital along the axis of Vzz holds 1.76 electrons, and the two across it 1.92 each on average. These counts move charge from anions to cations, so they compare only between sites with like neighbours, and to about 0.03 electron. In our tests an imbalance of under 0.2 electron followed the gradient poorly.", "The remaining notes are on the crystal's structure and ground state.", "The crystal's relaxation moved far from the starting structure."]}, "run_times": {"this_property": ["r²SCAN+rVV10 single point with electric field gradients (15 atoms, 100 k-points): 31 s on 4 vCPUs (Intel Xeon).", "r²SCAN+rVV10 single point (15 atoms, 100 k-points): 28 s on 4 vCPUs (Intel Xeon).", "Together these used 3.9 vCPU-minutes."]}}